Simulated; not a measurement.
{"formula": "ZnGa2SeS3", "space_group": "P1", "property": "phonon spectrum", "method": {"name": "harmonic phonons by finite displacements in r²SCAN", "program": "The DFT code for the forces and phonopy 4.13 for the dynamical matrices, with our own scripts for the force constants, their interpolation and the sums", "known_error": "In our tests of r²SCAN on insulators without moments, the highest optical frequency at Γ, without any longitudinal shift, was typically 1.3% from the measured one (91 crystals) and the entropy at 298 K 1.2% (62), with nine in ten within about 6 and 4%, but one soft polar mode was 30% too low. Those tests had phonopy's usual interpolation, and not this one, which hasn't been tested against measurement. It's least sure for the softest sound waves, which it can make too stiff or too soft, and so for the displacements, above all in layers, chains or molecules."}, "notes": ["The force constants are from frozen waves at 8 distinct wavevectors, on a superlattice that is at least 10 Å across.", "The LO–TO splitting is from Born charges and ε∞ found by perturbation theory with r²SCAN.", "The optical frequencies at Γ are without the shift of the longitudinal modes.", "The sums over the modes are given whether or not the crystal survives to each temperature, and leave out anharmonicity and thermal expansion.", "An instability between the calculated wavevectors could be missed, as could a weak one to a uniform strain.", "The Debye temperature is that of a Debye spectrum with the same mean frequency, and can lie far from the usual one, which rests on the sound waves.", "Wavevectors q are in the reciprocal axes of the conventional cell.", "The remaining notes are on the crystal's structure and ground state.", "The gap in r²SCAN is typically 20 to 30% too narrow, by our tests."], "structure": {"cell": {"a": 5.367, "b": 5.395, "c": 6.439, "alpha": 113.85, "beta": 113.92, "gamma": 90.7}, "sites": [["Zn", "1a", 0, 0, 0], ["Ga", "1a", 0.5099, 0.4934, 0.0032], ["Ga", "1a", 0.7643, 0.2554, 0.5097], ["Se", "1a", 0.3805, 0.8648, 0.2775], ["S", "1a", 0.1361, 0.1239, 0.7465], ["S", "1a", 0.6237, 0.6164, 0.7463], ["S", "1a", 0.8846, 0.3821, 0.2589]], "relaxed_in": "r²SCAN", "starting_structure": "a calculated one from the Open Quantum Materials Database"}, "values": {"has_imaginary_modes": false, "highest_frequency_cm-1": 387, "optical_frequencies_at_gamma_cm-1": [96, 105, 107, 125, 136, 160, 198, 215, 242, 254, 256, 270, 315, 320, 335, 347, 353, 355], "highest_longitudinal_frequency_at_gamma_cm-1": 387, "frequencies_at_zone_boundary_cm-1": {"q = (0, 1/2, 1/2)": [56, 76, 93, 96, 106, 111, 124, 134, 150, 191, 221, 231, 245, 254, 269, 323, 334, 341, 353, 357, 370], "q = (1/2, 0, 1/2)": [57, 76, 95, 100, 104, 110, 115, 137, 151, 193, 217, 226, 246, 262, 275, 314, 328, 347, 352, 362, 368], "q = (1/2, 1/2, 0)": [58, 66, 80, 85, 91, 99, 112, 131, 177, 201, 225, 231, 254, 264, 269, 315, 324, 344, 347, 352, 363], "q = (1/2, 1/2, 1/2)": [60, 68, 74, 78, 84, 106, 118, 142, 160, 200, 231, 244, 251, 256, 264, 311, 325, 346, 346, 357, 365], "q = (1/2, 0, 0)": [60, 80, 85, 99, 103, 113, 121, 127, 156, 191, 218, 239, 242, 254, 270, 323, 332, 342, 350, 361, 366], "q = (0, 1/2, 0)": [61, 79, 88, 99, 100, 110, 121, 129, 158, 190, 219, 233, 247, 263, 271, 314, 336, 340, 352, 361, 364], "q = (0, 0, 1/2)": [72, 78, 84, 91, 93, 102, 120, 130, 138, 192, 217, 244, 252, 264, 275, 324, 333, 336, 345, 363, 374]}, "dispersion_cm-1": {"(ζ, 0, 0)": {"ζ = 0": [0, 0, 0, 97, 106, 107, 125, 136, 164, 199, 221, 242, 254, 263, 270, 317, 332, 335, 353, 354, 376], "ζ = 1/8*": [22, 29, 37, 98, 103, 109, 124, 134, 162, 198, 221, 242, 253, 262, 269, 318, 331, 336, 353, 355, 375], "ζ = 1/4*": [41, 54, 69, 96, 101, 111, 122, 131, 160, 196, 220, 240, 250, 258, 269, 321, 331, 339, 352, 357, 371], "ζ = 3/8*": [55, 72, 86, 97, 101, 112, 121, 129, 157, 192, 219, 239, 245, 255, 270, 323, 332, 341, 351, 360, 368], "ζ = 1/2": [60, 80, 85, 99, 103, 113, 121, 127, 156, 191, 218, 239, 242, 254, 270, 323, 332, 342, 350, 361, 366]}, "(0, ζ, 0)": {"ζ = 0": [0, 0, 0, 97, 106, 107, 125, 136, 163, 200, 216, 247, 254, 262, 275, 316, 328, 347, 352, 355, 365], "ζ = 1/8*": [22, 29, 37, 97, 103, 110, 123, 134, 162, 199, 216, 246, 253, 262, 274, 316, 329, 346, 353, 355, 365], "ζ = 1/4*": [41, 54, 69, 93, 103, 113, 119, 132, 161, 195, 217, 242, 251, 263, 272, 315, 331, 344, 353, 357, 365], "ζ = 3/8*": [56, 72, 88, 93, 101, 112, 117, 131, 159, 192, 218, 236, 248, 263, 271, 314, 334, 341, 353, 360, 364], "ζ = 1/2": [61, 79, 88, 99, 100, 110, 121, 129, 158, 190, 219, 233, 247, 263, 271, 314, 336, 340, 352, 361, 364]}, "(0, 0, ζ)": {"ζ = 0": [0, 0, 0, 96, 105, 107, 125, 136, 169, 199, 217, 244, 255, 258, 279, 316, 320, 341, 350, 353, 383], "ζ = 1/8*": [23, 24, 35, 96, 104, 106, 122, 135, 166, 198, 218, 244, 254, 258, 278, 317, 322, 340, 349, 355, 382], "ζ = 1/4*": [46, 46, 67, 96, 100, 102, 116, 132, 158, 197, 218, 244, 253, 261, 277, 320, 326, 339, 347, 358, 379], "ζ = 3/8*": [64, 65, 90, 92, 97, 99, 113, 131, 147, 194, 217, 244, 253, 263, 275, 323, 331, 337, 346, 361, 376], "ζ = 1/2": [72, 78, 84, 91, 93, 102, 120, 130, 138, 192, 217, 244, 252, 264, 275, 324, 333, 336, 345, 363, 374]}}, "density_of_states": {"bin_width_cm-1": 20, "percent_of_modes": [0, 1, 3, 7, 11, 10, 7, 3, 2, 4, 2, 6, 8, 7, 0, 4, 6, 13, 5, 0]}, "mean_frequency_cm-1": 210, "mean_frequency_by_element_cm-1": {"Zn": 146, "Ga": 183, "Se": 161, "S": 266}, "debye_temperature_of_the_mean_frequency_K": 403, "widest_gap_cm-1": 29, "branch_groups": [{"branches": 9, "range_cm-1": [0, 177], "kinetic_energy_percent": {"Ga": 39, "S": 23, "Zn": 22, "Se": 17}}, {"branches": 1, "range_cm-1": [189, 201], "kinetic_energy_percent": {"Se": 40, "Zn": 32, "S": 19}}, {"branches": 5, "range_cm-1": [214, 281], "kinetic_energy_percent": {"S": 41, "Ga": 25, "Se": 22, "Zn": 13}}, {"branches": 6, "range_cm-1": [310, 387], "kinetic_energy_percent": {"S": 79, "Ga": 19}}], "zero_point_energy_meV_per_atom": 39.1, "vibrational_free_energy_meV_per_atom": {"50 K": 39, "100 K": 35, "200 K": 19, "298 K": -7, "600 K": -129, "1000 K": -349}, "vibrational_entropy_J_per_K_mol_atoms": {"50 K": 3.1, "100 K": 9.6, "200 K": 21.3, "298 K": 29.8, "600 K": 46.3, "1000 K": 58.9}, "isochoric_heat_capacity_J_per_K_mol_atoms": {"50 K": 6.1, "100 K": 13.1, "200 K": 20.2, "298 K": 22.5, "600 K": 24.3, "1000 K": 24.7}, "isochoric_specific_heat_at_298_K_J_per_g_K": 0.415, "mean_on_site_force_constant_N_per_m": {"Zn": 104, "Ga": 179, "Se": 147, "S": 152}, "rms_displacement_along_one_axis_at_298_K_Å": {"Zn": 0.107, "Ga": 0.095, "Se": 0.094, "S": 0.096}, "rms_displacement_along_one_axis_at_0_K_Å": {"Zn": 0.048, "Ga": 0.043, "Se": 0.042, "S": 0.051}, "rms_displacement_by_axis_at_298_K_Å": {"Zn": {"a": 0.105, "b": 0.103, "c": 0.107}, "Ga": {"a": 0.097, "b": 0.097, "c": 0.092}, "Se": {"a": 0.093, "b": 0.095, "c": 0.099}, "S": {"a": 0.096, "b": 0.096, "c": 0.092}}}, "ground_state": {"method": "r²SCAN", "program": "dft", "energy_above_hull_meV_per_atom": 4, "magnetic_order": "none"}, "notes_on_the_results": {"notes": ["For the interpolation, each force constant, apart from the dipoles' part, which is summed by Ewald's method, is shared among its pair's periodic images, with weights that fall as the seventh power of their distance, and the shares are then adjusted to meet Born and Huang's conditions of rotational invariance and zero stress. That leaves the modes at the superlattice's own wavevectors as they were calculated.", "The zone's boundary is listed only where a wave doubles the cell. The softest mode there has 40% of its kinetic energy on Ga, 25% on Se, 18% on S and 17% on Zn.", "The dispersion's lines are in the reciprocal axes of the conventional cell, and run from Γ up to the wave that doubles the primitive cell. A point with * is interpolated, which is least sure for the lowest branches, and can make a real mode imaginary, or an imaginary one real. At ζ = 0 the longitudinal modes have their shift for that direction."]}, "run_times": {"this_property": ["r²SCAN single point, 190 runs: from 16 s (7 atoms, 144 k-points) to 67 s (14 atoms, 72 k-points) on 4 vCPUs, summing to 1.9 h.", "r²SCAN DFPT permittivity and Born charges with their ground state (7 atoms, 100 k-points, further k-points of its own for the field's response): 35 s on 16 vCPUs (AMD EPYC).", "phonopy, phonon spectrum and thermal properties from given force constants (7 atoms): 3 s on 4 vCPUs (AMD EPYC).", "phonopy, phonon spectrum and thermal properties from given force constants (7 atoms): 14 s on 1 vCPU (Intel Xeon).", "phonopy, phonon density of states from given force constants (7 atoms): 6 s on 1 vCPU (Intel Xeon).", "phonopy, phonon dispersion from given force constants (7 atoms): 1 s on 1 vCPU (Intel Xeon).", "Together these used 7.9 vCPU-hours."]}}